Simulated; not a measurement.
{"formula": "Sc5Ge2Te2", "space_group": "Cmce", "property": "barrier to an atom's migration", "of": {"atom": "Sc", "mechanism": "vacancy", "path": "the easiest that leads in all three directions"}, "method": {"name": "r²SCAN in a supercell, on paths from nudged elastic bands in the learned potential PET-OMat", "program": "The DFT code, with UPET 0.3.1 and ASE 3.30 for the paths", "known_error": ""}, "notes": ["The barrier is the least energy, above the lowest form of one isolated vacancy, at which the hops that were found join into one network in three directions. The energy to make the vacancy, its binding to other defects, and zero-point motion are left out.", "The supercell has 72 atoms and repeats every 10.5 Å, with the crystal's lattice held. The vacancy is neutral, since the crystal is a metal.", "The potential's own figures and the size corrections come from structures that the learned potential PET-OMat relaxed and DFT didn't. The potential was trained on PBE.", "Each energy has its own size correction, for the strain between the defect and its periodic copies, which the potential finds in a cell of 288 atoms.", "The limiting hop is that of DFT's path, and needn't be the one that sets the potential's own barrier.", "For such a defect a potential can be much farther from DFT than for a simple ion in a salt. PET-OMat takes no spins as input, and learned mostly from parallel ones.", "An element's sites are numbered in the order in which the structure lists them.", "The search follows a limited number of forms and hops, and can miss a lower path.", "Fixed settings of the search for hops, unless a run says otherwise: BFGS relaxes the defect's forms to 0.015 eV/Å or for 150 steps, whichever comes first. Each hop is first relaxed halfway along, in up to 5 of the roomiest ways past the atoms in between. Only hops that may bear on a barrier, and a few more, get a band, by one of those ways. Another way gets one only if its middle lies below that band's top, so a lower way can be missed. A band starts with 5 to 9 images between its ends, and has springs of 1 eV/Å² and the improved tangent. FIRE moves it to 0.3 eV/Å or for 25 steps, and then, with its top image climbing and looser limits for the others, to 0.04 eV/Å or for 80 steps. A band that passes a resting place is split there. A top image that hasn't settled is then moved on its own, by BFGS. A hop is given up if its ends relax to other places, if over 0.12 eV/Å is left on its top image, or if an atom jumps over 2.2 Å between images. In a larger cell BFGS relaxes each form and saddle to 0.01 eV/Å or for 110 steps, with a saddle kept from moving along its unstable mode, or along its band if none is found. It counts as lost there if its fastest atom's distance to one of its 4 nearest neighbours changes by over 0.3 Å. Any band still running 120 minutes into the search is stopped, and so is any relaxation at 180 minutes.", "Fixed settings of the denser bands in PET-OMat: up to 12 hops that still have no saddle, and may decide the easiest path or the barrier that was asked for, get such bands from two starts, and keep the lower. Those have 7 to 35 images between their ends, whatever number the run has set, and springs of 5 eV/Å². FIRE moves them whole for up to 250 steps, and only then do their top images climb, by BFGS. They are given up 220 minutes into the search, and in this potential the search's other two limits on time are 180 minutes longer than usual.", "Fixed settings of DFT's correction of a hop: it takes up to 10 quasi-Newton steps, which start from the potential's force constants and move no atom over 0.2 Å. They end once the next is predicted to change the energy by under 0.02 eV, or 0.06 after the last that is allowed, and that change is added. A saddle whose first forces reach 0.15 eV/Å (rms) is also tested by a step off it, if any step is left.", "The values leave out spin–orbit coupling."], "caution": "The crystal's structure or ground state is in some doubt; see the notes after the results.", "structure": {"cell": {"a": 14.33, "b": 7.437, "c": 7.418}, "sites": [["Sc", "4a", 0, 0, 0], ["Sc", "16g", 0.123, 0.1594, 0.3377], ["Ge", "8f", 0, 0.1407, 0.6386], ["Te", "8d", 0.2052, 0, 0]], "relaxed_in": "r²SCAN", "starting_structure": "a calculated one from the Alexandria database"}, "values": {"barrier_in_all_three_directions_eV": 1.86, "hops_calculated_in_DFT": [{"between": "Sc2 and Sc2", "length_Å": 3.38, "direction": "along ⟨011⟩", "saddle_above_the_lowest_form_eV": 1.36}, {"between": "Sc1 and Sc2", "length_Å": 3.31, "saddle_above_the_lowest_form_eV": 1.77}, {"between": "Sc2 and Sc2", "length_Å": 3.86, "direction": "in the ac plane", "saddle_above_the_lowest_form_eV": 1.86}], "energy_above_the_lowest_form_eV": {"Sc1": 0.0, "Sc2": 0.14}, "neighbours_of_the_moving_atom": {"at_the_limiting_saddle": "4 Te at 2.83 to 2.87 Å and 2 Ge at 3.55 Å", "nearest_other_atom_there": "Sc at 3.51 Å", "nearest_Te_there_had_they_not_moved": "2.63 to 2.77 Å", "nearest_Te_when_it_is_on_its_lattice_site": "3 at 2.99 to 3.04 Å"}, "size_correction_in_the_barrier_eV": -0.03, "by_the_learned_potential_alone": {"barrier_in_all_three_directions_eV": 1.72, "energies_along_the_limiting_hop_without_size_correction_eV": [0.12, 0.48, 1.06, 1.5, 1.72, 1.48, 1.05, 0.45, 0.12], "limiting_hop_bows_by_Å": 0.8}}, "ground_state": {"method": "r²SCAN", "program": "dft", "energy_above_hull_meV_per_atom": 30, "magnetic_order": "ferromagnetic", "kind_of_order_is_decided_in_this_method": false}, "notes_on_the_results": {"notes": ["As the potential relaxes it, without DFT, the vacancy is lowest at Sc1. It is 0.12 eV higher at Sc2.", "For the lowest vacancy and the other form, DFT's energy is that of a structure which the potential relaxed and DFT didn't, since DFT's forces on it were already small.", "The supercell's net moment is 13.5 μB with the vacancy at rest, and 14.0 at the saddle, where the moving Sc has 0.4. Each was started from one pattern of spins, and other states of the spins or orbitals, which weren't searched, could shift the barrier.", "On the potential's vacancy and saddle, r²SCAN found forces of 0.06 eV/Å (rms). Relaxing the saddle in r²SCAN moved atoms by up to 0.05 Å. That took 1 step for the saddle.", "Of 16 candidate hops, the potential has a finished band for 6. The search dropped 1 of the 16 beforehand, for lying over about 5 eV halfway or for sliding to another resting place. With no correction for the cell's size, it has the limiting hop's top at 1.72 eV. The lowest hops that this calculation left to the potential are one from Sc1 to Sc2, of 3.28 Å, with its top at 1.67 eV; one from Sc2 to Sc2, of 3.94 Å in the bc plane, at 2.41 eV; one from Sc2 to Sc2, of 3.95 Å in the bc plane, at 2.45 eV. Those with no finished band include one from Sc2 to Sc2, of 3.53 Å along a, whose roughly relaxed middle lies at 2.66 eV.", "The easiest path, which crosses the crystal along c, takes 1.70 eV, by a calculation that rests partly on structures which only the potential relaxed.", "In the supercell the potential has 1.67 eV for the saddle that limits its own easiest path, and on the same structures, with no atom moved, a second potential, MACE-MPA-0, has 1.68 eV.", "The remaining notes are on the crystal's structure and ground state.", "The magnetic order is undecided, since the lowest states are too close to rank with confidence. DFT often gives a metal weak moments that the real one lacks, so this one's may not be real."]}, "run_times": {"this_property": ["The learned potential PET-OMat, relaxations and nudged elastic bands for a vacancy's hops, then single points of the smaller cell in MACE-MPA-0 (71 atoms, at least 6 paths, minima and saddles relaxed again with 287 atoms): 2.7 min on 16 vCPUs (AMD EPYC).", "The learned potential PET-OMat, finite-difference Hessian to precondition DFT's steps, 5 runs (71 atoms): 38 to 48 s each on 4 vCPUs (AMD EPYC), summing to 3.5 min.", "r²SCAN single point, 8 runs (71 atoms, 32 k-points, spin-polarised): 3.7 to 14 min each on 16 vCPUs, summing to 58 min.", "Together these used 17 vCPU-hours."]}}